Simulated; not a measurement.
{"formula": "ZrCo2", "space_group": "Fd-3m", "property": "relaxed structure and ground state", "method": {"name": "revPBE", "program": "dft", "in_general": "The crystal is relaxed with density functional theory in a plane-wave PAW code, using revPBE, a GGA functional, with spin. DFT starts from a learned potential's guess (PET-MAD or PET-OMat) where that lies near the starting structure, and from the starting structure too where the guess goes far. A few collinear magnetic orders are tried wherever a moment survives, and the relaxation keeps the starting symmetry unless such an order lowers it. All this is at 0 K, for perfectly ordered crystals, without zero-point energy, spin–orbit coupling, a Hubbard U or long-range dispersion forces."}, "caution": "Some of these results are doubtful; see the notes after them.", "structure": {"origin_choice": 2, "cell": {"a": 6.954}, "sites": [["Zr", "8a", 0.125, 0.125, 0.125], ["Co", "16d", 0.5, 0.5, 0.5]], "relaxed_in": "revPBE", "starting_structure": "a measured one from the Crystallography Open Database", "before_relaxation": {"space_group": "Fd-3m", "origin_choice": 2, "cell": {"a": 6.933}, "sites": [["Zr", "8a", 0.125, 0.125, 0.125], ["Co", "16d", 0.5, 0.5, 0.5]]}}, "values": {"volume_Å3_per_atom": 14.01, "density_g_per_cm3": 8.26, "formation_energy_eV_per_atom": -0.306, "band_gap_eV": 0.0, "magnetic_order": "ferromagnetic", "net_spin_moment_μB_per_formula_unit": 1.09, "largest_atomic_spin_moment_μB": 0.72}, "measured": ["Measured at an unlisted temperature: a = 6.933 Å (Journal of Alloys and Compounds 356, 69, 2003; COD 1532069). The relaxed volume is 0.9% larger."], "notes_on_the_results": {"notes": ["Relaxed ZrCo₂: space group Fd-3m, 6 atoms in the primitive cell, 14.01 Å³ per atom, 8.26 g/cm³", "Neighbours: Zr has 12 Co at 2.88 Å and 4 Zr at 3.01 Å. Co has 6 Co at 2.46 Å and 6 Zr at 2.88 Å [icosahedron].", "Formation energy: −0.306 eV per atom, from hcp Zr (space group P6_3/mmc) and ferromagnetic hcp Co (space group P6_3/mmc).", "Magnetism: ferromagnetic, with a net moment of 1.09 μB per formula unit (μ₀M = 0.301 T). The moments within atomic spheres, whose radii are about 0.4 of each atom's shortest bond and so grow with it, are Zr −0.19, Co 0.72 μB. DFT often gives a metal weak moments that the real one lacks, so these may not be real.", "This is the lowest state found from seven collinear starts. On the structure relaxed from parallel spins, rougher runs with fewer k-points give the states these energies in meV per Co: parallel, 0; no moments, +4.4. With each relaxed and with the full k-points, the best other state lies 4.8 meV per Co higher.", "Band gap (revPBE): none, so it is a metal. The density of states at the Fermi level, averaged over about 0.1 eV, is 1.30 per eV per atom. Its spin polarisation is 47%, in favour of the minority spin."]}, "run_times": {"this_calculation": ["revPBE single point, 9 runs: from 3 s (6 atoms, 1,024 k-points) to 25 s (12 atoms, 216 k-points, spin-polarised, light settings) on 4 vCPUs, summing to 85 s.", "revPBE relaxation, 2 runs (6 atoms): 4 s (432 k-points, 5 steps) and 10 s (8×8×8 k-mesh, spin-polarised, 7 steps) on 4 vCPUs (AMD EPYC).", "revPBE single point, 3 runs (spin-polarised, light settings): from 7 s (6 atoms, 7×7×7 k-mesh) to 70 s (12 atoms, 256 k-points) on 4 vCPUs, summing to 2.2 min.", "revPBE single point with band energies (6 atoms, 1,024 k-points, bands at 108 k-points, spin-polarised): 7 s on 4 vCPUs (AMD EPYC).", "Together these used 16 vCPU-minutes."]}}